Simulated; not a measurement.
{"formula": "Ba2Mg2As3", "space_group": "C2/m", "property": "spin–orbit splittings at the band edges", "method": {"name": "r²SCAN with spin–orbit coupling", "program": "dft", "known_error": "In our tests on 11 semiconductors with no atom heavier than tellurium, r²SCAN's split-off energies were typically 5% under the measured ones (in Carrier and Wei, arXiv:cond-mat/0403409), while its gaps are usually too narrow, and its spin splittings have had only one test against measurement (Sakano et al., arXiv:1205.3005)."}, "notes": ["The bands, and so the gap, were made self-consistent with spin–orbit coupling, with no atom moved.", "The crystal has an inversion, which with time reversal keeps every level twofold, so no band's spins are split.", "Coordinates of k are in the reciprocal axes of the conventional cell."], "caution": "The crystal's structure or ground state is in some doubt; see the notes after the results.", "values": {"r²SCAN_gap_without_the_coupling_eV": 0.6, "r²SCAN_gap_with_the_coupling_eV": 0.6, "valence_top_at": "zone-boundary point k = (1, 0, 0)", "conduction_bottom_at": "near k = (0.67, 0, −0.17)", "valence_spin_splitting_meV": 0, "valence_spin_splitting_coefficient_α_eV_Å": 0, "conduction_spin_splitting_meV": 0, "conduction_spin_splitting_coefficient_α_eV_Å": 0}, "structure": {"cell": {"a": 17.202, "b": 4.517, "c": 12.689, "beta": 126.27}, "sites": [["Ba", "4i", 0.113, 0, 0.4607], ["Ba", "4i", 0.2294, 0, 0.8311], ["Mg", "4i", 0.0856, 0, 0.1509], ["Mg", "4i", 0.4642, 0, 0.1825], ["As", "4i", 0.109, 0, 0.9583], ["As", "4i", 0.3507, 0, 0.7058], ["As", "4i", 0.4325, 0, 0.3802]], "relaxed_in": "r²SCAN+rVV10", "starting_structure": "a calculated one, made by putting other elements into a structure from the Materials Project or the Crystallography Open Database and relaxing it with the learned potential PET-OMat"}, "ground_state": {"method": "r²SCAN+rVV10", "program": "dft", "energy_above_hull_meV_per_atom": 8, "magnetic_order": "none"}, "notes_on_the_results": {"notes": ["Without the coupling, neither edge is a threefold level that lies clear of the other bands, so no split-off energy is given.", "The remaining notes are on the crystal's structure and ground state.", "At its size, the gap in r²SCAN+rVV10 is typically 20 to 40% too narrow, by our tests, and can be under half the real one."]}, "run_times": {"this_property": ["r²SCAN single point (14 atoms, 30 k-points): 13 s on 4 vCPUs (AMD EPYC).", "r²SCAN single point (14 atoms, 108 k-points): 9 s on 16 vCPUs (AMD EPYC).", "r²SCAN single point with band energies, 3 runs (14 atoms, 81 k-points): from 12 s (bands at 47 k-points) to 17 s (bands at 115 k-points) on 16 vCPUs (AMD EPYC), summing to 43 s.", "r²SCAN+SOC single point with band energies (14 atoms, 40 k-points, with a search for the band edges over many further k-points): 33 s on 16 vCPUs (AMD EPYC).", "Together these used 24 vCPU-minutes."]}}